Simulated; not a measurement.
{"formula": "Zn2Al2S5", "space_group": "P2_1", "property": "large polarons", "method": {"name": "r²SCAN, by Fröhlich's model and Feynman's solution of it, from the band masses, the Born charges and the vibrations at Γ", "program": "dft", "known_error": "In our tests on six simple semiconductors and halides, the electrons' coupling lay within 20% of the value that follows from measurements in five (listed by Devreese, arXiv:cond-mat/0004497) and was half of it in CuCl (whose measured phonon we took from memory), and holes, edges of d or f bands and compounds of Pb, Bi or Po weren't tested."}, "notes": ["Masses are in electron masses, at the polar phonons' energy from each band edge, and α is the Fröhlich coupling. The model leaves out short-range forces, which can trap a carrier whatever its α.", "Here k is in the reciprocal vectors of the cell that is given.", "The remaining notes are on the crystal's structure and ground state.", "The gap in r²SCAN is typically 20 to 30% too narrow, by our tests."], "structure": {"cell": {"a": 6.508, "b": 6.148, "c": 9.895, "beta": 109.16}, "sites": [["Zn", "2a", 0.0304, 0, 0.3893], ["Zn", "2a", 0.2388, 0.9863, 0.8077], ["Al", "2a", 0.1614, 0.4996, -0.0001], ["Al", "2a", 0.3712, 0.4972, 0.3968], ["S", "2a", 0.0406, 0.6156, 0.4009], ["S", "2a", 0.1639, 0.1299, 0.0037], ["S", "2a", 0.2433, 0.6119, 0.8091], ["S", "2a", 0.3758, 0.1286, 0.4057], ["S", "2a", 0.4276, 0.6228, 0.1983]], "relaxed_in": "r²SCAN", "starting_structure": "a calculated one from the Materials Project"}, "values": {"electron_frohlich_coupling": 0.713, "electron_polaron_binding_meV": 33, "electron_polaron_mass_m_e": 0.34, "hole_frohlich_coupling": 1.81, "hole_polaron_binding_meV": 86, "hole_polaron_mass_m_e": 2.7, "mean_longitudinal_polar_phonon_meV": 46}, "ground_state": {"method": "r²SCAN", "program": "dft", "energy_above_hull_meV_per_atom": 15, "magnetic_order": "none"}, "notes_on_the_results": {"notes": ["ε∞ is 4.84 and ε₀ is 7.60, and 1/ε∞ − 1/ε₀, as a mean over directions, is 0.0751. The longitudinal polar modes that screen most lie between 23 and 63 meV.", "Electrons, at Γ: the conductivity mass is 0.30, and α uses ⟨√m⟩² = 0.29. Summed over the polar modes, α is 0.71, and with a mean phonon of 46 meV the length √(ħ/2mω) is 16.9 Å. The polaron is bound by 33.0 meV, and its mass is 0.34.", "Holes, at Γ: the conductivity mass is 1.6, and α uses ⟨√m⟩² = 1.9. Summed over the polar modes, α is 1.81, and with a mean phonon of 46 meV the length √(ħ/2mω) is 6.6 Å. The polaron is bound by 85.5 meV, and its mass is 2.7. With the band's anisotropy, the coupling adds to the polaron's mass, to first order, as α = 2.56 would in a round band. By direction and band, the masses run from about 0.35 to 7.1 or more, so one mass stands for them only roughly. The band is no ellipsoid, and by a rough estimate its warping could change the polaron's mass by a tenth to a fifth. Another valley at a point near k = (0.41, 0, −0.15), 0.14 eV further from the gap, is left out.", "Each band within 0.12 eV of an edge is calculated out to 0.4 Å⁻¹ from it, and interpolated smoothly between the calculated directions. The conductivity mass is from the carriers' mean squared speed in those bands, by Boltzmann's weights. Their kT is set to two fifths of the phonons' energy, so that a parabolic band's current would be carried at that energy.", "For the coupling and the range of masses, a band is taken as a parabola in each direction, which understates α and the polaron's mass where it flattens further out. Where it doesn't reach the phonons' energy, the parabola is fitted where it comes nearest to that, and is rough. In the coupling, a split-off band counts by its Boltzmann factor at 300 K, or is left out if it's over 0.04 eV away and flat in some direction. A polaron's mass is the conductivity mass times the factor that Feynman's whole solution gives for the ellipsoid that best fits its band."]}, "run_times": {"this_property": ["r²SCAN DFPT Γ-point phonons, permittivity and Born charges with their ground state (18 atoms, 24 k-points, further k-points of its own for the field's response): 4.8 min on 4 vCPUs (Intel Xeon Platinum 8259CL).", "r²SCAN single point with band energies, 5 runs (18 atoms, 24 k-points): from 16 s (bands at 15 k-points) to 85 s (bands at 105 k-points) on 4 vCPUs (Intel Xeon 6975P-C), summing to 2.5 min.", "Together these used 29 vCPU-minutes."]}}